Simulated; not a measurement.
{"formula": "Mg3(PO4)2·8H2O", "space_group": "C2/m", "property": "band gap under pressure", "method": {"name": "r²SCAN+rVV10, from cells of slightly less and more volume with the shape and atoms relaxed, at 0 K", "program": "dft", "known_error": "In our tests of r²SCAN on nine mostly stiff crystals without moments, the gap's dE/d ln V was on average 1.0 eV from the measured one and its dE/dP 7 meV per GPa, though a soft crystal's error per GPa can be many times that."}, "notes": ["Its molecules, chains or layers are only weakly bound to one another, so the modulus, and any slope per GPa, is rough.", "The remaining notes are on the crystal's structure and ground state.", "The gap in r²SCAN+rVV10 is typically 20 to 30% too narrow, by our tests."], "values": {"gap_slope_with_pressure_meV_per_GPa": 125, "gap_slope_with_log_volume_eV": -5.92, "least_direct_gap_slope_with_log_volume_eV": -5.92, "hydrostatic_bulk_modulus_GPa": 47.3}, "structure": {"cell": {"a": 9.964, "b": 13.008, "c": 4.628, "beta": 104.97}, "sites": [["Mg", "2a", 0, 0, 0], ["Mg", "4g", 0, 0.3874, 0], ["H", "8j", 0.0381, 0.2152, 0.2825], ["H", "8j", 0.1261, 0.0824, 0.6376], ["H", "8j", 0.1289, 0.3009, 0.4863], ["H", "8j", 0.1895, 0.1285, 0.9572], ["P", "4i", 0.3143, 0, 0.3849], ["O", "4i", 0.1566, 0, 0.3759], ["O", "4i", 0.3961, 0, 0.7155], ["O", "8j", 0.1005, 0.273, 0.2821], ["O", "8j", 0.0998, 0.115, 0.8089], ["O", "8j", 0.1557, 0.4012, 0.7716]], "relaxed_in": "r²SCAN+rVV10", "starting_structure": "a calculated one from the Materials Project"}, "ground_state": {"method": "r²SCAN+rVV10", "program": "dft", "energy_above_hull_meV_per_atom": 0, "band_gap_eV": 5.82, "magnetic_order": "none"}, "notes_on_the_results": {"notes": ["With 2% less and more volume (steps of 0.02 in ln V), and the shape and atoms relaxed, the pressure changes by +1.01 and −0.89 GPa, which is a bulk modulus of 47.3 GPa. Each 1% of volume changes a by 0.27%, b by 0.60% and c by 0.15%, and the angles too.", "The r²SCAN+rVV10 gap changes by +120 meV when squeezed and by −117 meV when stretched, so dE/d ln V is −5.92 eV and dE/dP is 125.1 meV per GPa.", "The gap stays direct, so the least direct gap has nearly the same slope."]}, "run_times": {"this_property": ["r²SCAN+rVV10 relaxation in a fixed cell, 7 runs (37 atoms, 144 k-points): from 14 s (1 step) to 33 s (6 steps) on 16 vCPUs (AMD EPYC), summing to 3.0 min.", "r²SCAN+rVV10 single point with band energies, 3 runs (37 atoms, 36 k-points, bands at 54 k-points): 8 to 10 s each on 16 vCPUs (AMD EPYC), summing to 28 s.", "Together these used 55 vCPU-minutes."]}}